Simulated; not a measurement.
{"material": "Ta(110) on MoN(10−11) (δ-MoN structure)", "family": "metal films on ceramics with which they would react", "design": {"metal": "Ta(110)", "substrate": "MoN(10-11)"}, "interface": "Ta(110) on MoN(10−11) (δ-MoN structure)", "metal_structure": "bcc", "model": "A clean film on a clean face, at 0 K. It is strained to a common cell with at least six of its atoms to a layer, and never to a smaller one or a multiple of that, even where the two lattices match, so it usually meets the face at many different sites. The work of adhesion is the work to part them, or twice the metal's surface energy if that is less. The contact angle follows from it by the Young–Dupré equation.", "method": "r²SCAN+rVV10 with PAW at 450 eV, in the DFT code. The learned potential PET-MAD searched for the face's reconstruction and the film's placing, and DFT relaxed the lowest that it found, with the ceramic's lower half held and the film's outer layers rigid. There is no dipole correction. Each material's crystal and surface energy, and an insulator's band edges, were calculated once beforehand, and aren't among this design's timed runs.", "check_against_measurements": {"summary": "This method failed its check. On 45 pairs that would react, changes in the work of adhesion were 1.3 J/m² from those of liquid drops, mostly read at second hand, where 0.45 was allowed and predicting none gives 0.94. Under half of the large changes had the right sign. The drops' works were divided by 0.78, for temperature. A real drop lies on the products of its reaction, while this film lies on the unreacted crystal. The angle was not scored, and the height and any barrier are unchecked.", "properties": {}}, "work_of_adhesion_J_per_m2": 4.72, "work_to_part_J_per_m2": 4.72, "work_to_part_before_sides_relax_J_per_m2": 5.41, "work_to_part_by_PET_MAD_J_per_m2": 3.98, "given_back_as_sides_relax_J_per_m2": {"film": 0.28, "ceramic": 0.42}, "contact_angle_degrees": 50, "metal_surface_energy_J_per_m2": 2.86, "ceramic_surface_energy_mean_of_both_faces_J_per_m2": 2.66, "first_layer_above_highest_ceramic_atom_angstrom": 1.62, "first_layer_to_nearest_ceramic_atom": {"Ta–N": {"least_angstrom": 1.97, "mean_angstrom": 2.4, "film_atoms": 11, "film_atoms_near_the_least": 5, "near_means_within_angstrom": 0.35}, "Ta–Mo": {"least_angstrom": 2.55, "mean_angstrom": 2.74, "film_atoms": 11, "film_atoms_near_the_least": 9, "near_means_within_angstrom": 0.35}}, "in_the_top_angstrom_of_a_cell_of_the_bare_face": "4 N and 4 Mo", "area_angstrom2": 85.9, "film_principal_strains": [0.0473, -0.0294], "angle_as_laid_between_film_shortest_in_plane_bond_and_face_shortest_repeat_degrees": 27.7, "k_mesh": [5, 2, 1], "crystals": ["MoN is indexed in P63mc, with a = 5.723 Å, c = 5.630 Å, as DFT relaxed it. It started from the Crystallography Open Database's entry 1532798, which PET-MAD relaxed first."], "structure_relaxed_by_PET_MAD": {"cell_angstrom": [[-2.04, 5.347, 0.0], [-14.016, -5.347, 0.0], [0.0, 0.0, 29.874]], "elements": ["N", "N", "N", "N", "Mo", "Mo", "Mo", "Mo", "Mo", "Mo", "Mo", "Mo", "N", "N", "N", "N", "N", "N", "N", "N", "Mo", "Mo", "Mo", "Mo", "Mo", "Mo", "Mo", "Mo", "N", "N", "N", "N", "N", "N", "N", "N", "Mo", "Mo", "Mo", "Mo", "Mo", "Mo", "Mo", "Mo", "N", "N", "N", "N", "N", "N", "N", "N", "Mo", "Mo", "Mo", "Mo", "Mo", "Mo", "Mo", "Mo", "N", "N", "N", "N", "N", "N", "N", "N", "Mo", "Mo", "Mo", "Mo", "Mo", "Mo", "Mo", "Mo", "N", "N", "N", "N", "N", "N", "N", "N", "Mo", "Mo", "Mo", "Mo", "Mo", "Mo", "Mo", "Mo", "N", "N", "N", "N", "Ta", "Ta", "Ta", "Ta", "Ta", "Ta", "Ta", "Ta", "Ta", "Ta", "Ta", "Ta", "Ta", "Ta", "Ta", "Ta", "Ta", "Ta", "Ta", "Ta", "Ta", "Ta", "Ta", "Ta", "Ta", "Ta", "Ta", "Ta", "Ta", "Ta", "Ta", "Ta", "Ta", "Ta", "Ta", "Ta", "Ta", "Ta", "Ta", "Ta", "Ta", "Ta", "Ta", "Ta"], "positions_angstrom": [[-5.031, 4.206, 5.5], [-11.019, -1.142, 5.5], [-4.025, 1.526, 5.52], [-12.053, 1.526, 5.52], [-1.941, 2.321, 5.948], [-9.969, 2.321, 5.948], [-4.831, -0.323, 5.96], [-12.859, -0.323, 5.96], [-5.856, 2.369, 5.959], [-11.844, -2.978, 5.959], [-2.977, 4.99, 5.964], [-8.965, -0.358, 5.964], [-6.966, 0.403, 6.04], [-14.994, 0.403, 6.04], [-5.957, -2.271, 6.036], [-13.986, -2.271, 6.036], [-1.997, 0.79, 7.403], [-10.025, 0.79, 7.403], [-3.0, 3.429, 7.4], [-8.989, -1.918, 7.4], [-5.073, 4.184, 7.582], [-11.061, -1.164, 7.582], [-7.022, -1.127, 7.509], [-15.05, -1.127, 7.509], [-8.029, 1.51, 7.502], [-14.017, -3.837, 7.502], [-4.049, 1.525, 7.6], [-10.037, -3.823, 7.6], [-6.006, 2.297, 8.037], [-11.995, -3.05, 8.037], [-4.983, -0.368, 8.037], [-13.012, -0.368, 8.037], [-8.805, 2.761, 9.15], [-14.794, -2.587, 9.15], [-7.881, 0.061, 9.165], [-13.87, -5.287, 9.165], [-5.819, 0.828, 9.644], [-13.848, 0.828, 9.644], [-2.784, 3.406, 9.602], [-8.772, -1.941, 9.602], [-1.848, 0.952, 9.602], [-9.876, 0.952, 9.602], [-4.758, -1.815, 9.653], [-12.786, -1.815, 9.653], [-2.736, -1.044, 9.768], [-10.764, -1.044, 9.768], [-3.882, 1.582, 9.885], [-9.87, -3.766, 9.885], [-5.881, -0.712, 11.182], [-13.91, -0.729, 11.19], [-6.929, 1.954, 11.137], [-12.92, -3.406, 11.159], [-8.966, 2.747, 11.305], [-14.964, -2.606, 11.325], [-4.941, 2.783, 11.306], [-10.934, -2.582, 11.296], [-3.867, -0.008, 11.305], [-11.899, -0.031, 11.31], [-7.934, -0.008, 11.286], [-13.928, -5.377, 11.304], [-1.875, 0.822, 11.778], [-9.895, 0.811, 11.752], [-2.942, 3.483, 11.794], [-8.914, -1.879, 11.777], [-4.682, 1.281, 12.888], [-10.675, -4.105, 12.847], [-5.764, 3.969, 12.945], [-11.739, -1.443, 12.941], [-3.79, 4.748, 13.462], [-9.763, -0.599, 13.388], [-6.68, 2.025, 13.31], [-12.67, -3.421, 13.343], [-5.727, -0.545, 13.384], [-13.724, -0.648, 13.395], [-2.711, 1.999, 13.424], [-8.674, -3.381, 13.376], [-8.739, 2.847, 13.499], [-14.701, -2.564, 13.564], [-7.761, 0.162, 13.512], [-13.719, -5.302, 13.563], [-3.844, 3.186, 14.98], [-9.724, -2.266, 14.964], [-2.759, 0.562, 15.028], [-10.78, 0.409, 14.93], [-4.82, 1.234, 15.108], [-12.774, 1.168, 15.004], [-0.742, 1.234, 15.025], [-8.806, 1.288, 14.987], [-1.868, 3.868, 15.068], [-7.834, -1.412, 14.955], [-5.937, 3.97, 15.081], [-11.745, -1.675, 15.051], [-5.8, -0.636, 15.62], [-13.587, -0.677, 15.7], [-6.808, 2.044, 15.347], [-12.776, -3.409, 15.51], [-9.042, 3.847, 17.434], [-6.847, 1.94, 17.324], [-6.736, 5.244, 17.511], [-11.574, 2.69, 17.141], [-9.224, 0.467, 17.474], [-14.03, 1.145, 17.362], [-11.758, -0.587, 17.442], [-16.281, -0.389, 17.546], [-16.064, 3.092, 17.181], [-18.396, -2.024, 17.29], [-18.433, 1.363, 17.216], [-9.013, 5.615, 19.723], [-6.811, 3.634, 19.735], [-4.604, 1.726, 19.716], [-11.421, 4.201, 19.67], [-9.196, 2.219, 19.74], [-13.805, 2.826, 19.668], [-11.619, 0.88, 19.684], [-16.133, 1.322, 19.68], [-13.965, -0.659, 19.689], [-18.475, -0.221, 19.675], [-16.288, -2.174, 19.682], [-9.124, 3.946, 22.044], [-6.923, 2.002, 22.044], [-6.762, 5.405, 22.044], [-11.487, 2.488, 22.044], [-9.286, 0.543, 22.044], [-13.85, 1.029, 22.044], [-11.649, -0.915, 22.044], [-16.213, -0.429, 22.044], [-16.052, 2.974, 22.044], [-18.576, -1.887, 22.044], [-18.415, 1.516, 22.044], [-9.044, 5.648, 24.374], [-6.842, 3.703, 24.374], [-4.641, 1.758, 24.374], [-11.407, 4.189, 24.374], [-9.205, 2.245, 24.374], [-13.77, 2.731, 24.374], [-11.568, 0.786, 24.374], [-16.133, 1.272, 24.374], [-13.931, -0.672, 24.374], [-18.496, -0.186, 24.374], [-16.294, -2.13, 24.374]]}, "structure_relaxed_by_DFT": {"cell_angstrom": [[-2.04, 5.347, 0.0], [-14.016, -5.347, 0.0], [0.0, 0.0, 29.874]], "elements": ["N", "N", "N", "N", "Mo", "Mo", "Mo", "Mo", "Mo", "Mo", "Mo", "Mo", "N", "N", "N", "N", "N", "N", "N", "N", "Mo", "Mo", "Mo", "Mo", "Mo", "Mo", "Mo", "Mo", "N", "N", "N", "N", "N", "N", "N", "N", "Mo", "Mo", "Mo", "Mo", "Mo", "Mo", "Mo", "Mo", "N", "N", "N", "N", "N", "N", "N", "N", "Mo", "Mo", "Mo", "Mo", "Mo", "Mo", "Mo", "Mo", "N", "N", "N", "N", "N", "N", "N", "N", "Mo", "Mo", "Mo", "Mo", "Mo", "Mo", "Mo", "Mo", "N", "N", "N", "N", "N", "N", "N", "N", "Mo", "Mo", "Mo", "Mo", "Mo", "Mo", "Mo", "Mo", "N", "N", "N", "N", "Ta", "Ta", "Ta", "Ta", "Ta", "Ta", "Ta", "Ta", "Ta", "Ta", "Ta", "Ta", "Ta", "Ta", "Ta", "Ta", "Ta", "Ta", "Ta", "Ta", "Ta", "Ta", "Ta", "Ta", "Ta", "Ta", "Ta", "Ta", "Ta", "Ta", "Ta", "Ta", "Ta", "Ta", "Ta", "Ta", "Ta", "Ta", "Ta", "Ta", "Ta", "Ta", "Ta", "Ta"], "positions_angstrom": [[-5.031, 4.206, 5.5], [-11.019, -1.142, 5.5], [-4.025, 1.526, 5.52], [-12.053, 1.526, 5.52], [-1.941, 2.321, 5.948], [-9.969, 2.321, 5.948], [-4.831, -0.323, 5.96], [-12.859, -0.323, 5.96], [-5.856, 2.369, 5.959], [-11.844, -2.978, 5.959], [-2.977, 4.99, 5.964], [-8.965, -0.358, 5.964], [-6.966, 0.403, 6.04], [-14.994, 0.403, 6.04], [-5.957, -2.271, 6.036], [-13.986, -2.271, 6.036], [-1.997, 0.79, 7.403], [-10.025, 0.79, 7.403], [-3.0, 3.429, 7.4], [-8.989, -1.918, 7.4], [-5.073, 4.184, 7.582], [-11.061, -1.164, 7.582], [-7.022, -1.127, 7.509], [-15.05, -1.127, 7.509], [-8.029, 1.51, 7.502], [-14.017, -3.837, 7.502], [-4.049, 1.525, 7.6], [-10.037, -3.823, 7.6], [-6.006, 2.297, 8.037], [-11.995, -3.05, 8.037], [-4.983, -0.368, 8.037], [-13.012, -0.368, 8.037], [-8.805, 2.761, 9.15], [-14.794, -2.587, 9.15], [-7.881, 0.061, 9.165], [-13.87, -5.287, 9.165], [-5.819, 0.828, 9.644], [-13.848, 0.828, 9.644], [-2.784, 3.406, 9.602], [-8.772, -1.941, 9.602], [-1.848, 0.952, 9.602], [-9.876, 0.952, 9.602], [-4.758, -1.815, 9.653], [-12.786, -1.815, 9.653], [-2.736, -1.044, 9.768], [-10.764, -1.044, 9.768], [-3.882, 1.582, 9.885], [-9.87, -3.766, 9.885], [-5.863, -0.709, 11.181], [-13.888, -0.724, 11.185], [-6.936, 1.96, 11.104], [-12.921, -3.398, 11.131], [-8.96, 2.788, 11.312], [-14.945, -2.561, 11.331], [-4.941, 2.782, 11.313], [-10.929, -2.568, 11.311], [-3.863, -0.01, 11.322], [-11.882, -0.036, 11.326], [-7.905, -0.024, 11.296], [-13.888, -5.38, 11.314], [-1.849, 0.835, 11.751], [-9.875, 0.826, 11.738], [-2.937, 3.485, 11.781], [-8.915, -1.88, 11.783], [-4.719, 1.26, 12.878], [-10.693, -4.108, 12.851], [-5.79, 3.966, 12.913], [-11.775, -1.438, 12.933], [-3.796, 4.765, 13.402], [-9.787, -0.57, 13.361], [-6.706, 2.023, 13.282], [-12.693, -3.438, 13.313], [-5.756, -0.548, 13.38], [-13.761, -0.634, 13.365], [-2.701, 1.966, 13.367], [-8.672, -3.416, 13.366], [-8.756, 2.856, 13.488], [-14.698, -2.575, 13.539], [-7.77, 0.164, 13.487], [-13.727, -5.321, 13.548], [-3.851, 3.19, 14.931], [-9.721, -2.253, 14.925], [-2.758, 0.578, 14.976], [-10.75, 0.402, 15.02], [-4.805, 1.264, 15.09], [-12.75, 1.151, 15.003], [-0.725, 1.212, 15.029], [-8.787, 1.3, 14.984], [-1.895, 3.85, 15.054], [-7.852, -1.423, 14.964], [-5.933, 3.976, 15.046], [-11.759, -1.674, 15.033], [-5.802, -0.644, 15.594], [-13.634, -0.696, 15.679], [-6.813, 2.05, 15.303], [-12.788, -3.42, 15.497], [-9.086, 3.875, 17.384], [-6.853, 1.952, 17.272], [-6.733, 5.244, 17.461], [-11.627, 2.73, 17.096], [-9.261, 0.527, 17.407], [-14.075, 1.13, 17.319], [-11.764, -0.541, 17.376], [-16.3, -0.376, 17.477], [-16.084, 3.105, 17.154], [-18.408, -1.99, 17.241], [-18.466, 1.376, 17.148], [-9.038, 5.646, 19.656], [-6.836, 3.663, 19.683], [-4.614, 1.754, 19.648], [-11.439, 4.231, 19.603], [-9.215, 2.251, 19.663], [-13.816, 2.859, 19.6], [-11.628, 0.918, 19.62], [-16.128, 1.357, 19.625], [-13.971, -0.642, 19.655], [-18.486, -0.198, 19.626], [-16.311, -2.15, 19.618], [-9.138, 3.977, 21.935], [-6.936, 2.032, 21.935], [-6.775, 5.435, 21.935], [-11.5, 2.518, 21.935], [-9.299, 0.574, 21.935], [-13.863, 1.06, 21.935], [-11.662, -0.884, 21.935], [-16.226, -0.398, 21.935], [-16.065, 3.005, 21.935], [-18.589, -1.857, 21.935], [-18.428, 1.546, 21.935], [-9.057, 5.678, 24.265], [-6.855, 3.734, 24.265], [-4.654, 1.789, 24.265], [-11.42, 4.22, 24.265], [-9.218, 2.275, 24.265], [-13.783, 2.762, 24.265], [-11.581, 0.817, 24.265], [-16.146, 1.303, 24.265], [-13.944, -0.641, 24.265], [-18.509, -0.155, 24.265], [-16.307, -2.1, 24.265]]}, "notes_on_the_results": {"warnings": ["The ceramic's top, from which the height is taken, is at its highest N, and 0.24 Å above the bare face's. Of the atoms in its outer 1 Å, 3 of 8 N have risen by 0.12 to 0.25 Å, 1 of 8 Mo has risen by 0.10 Å and 1 of 8 N has sunk by 0.13 Å. The rest have kept their heights within 0.1 Å.", "By PET-MAD's energies of known phases, these two would react, by 0.54 eV an atom. This is their contact before any new phase has grown."]}, "run_times": ["search of a film's placings with PET-MAD (140 atoms): 89 s on 16 vCPUs (Intel Xeon).", "r²SCAN+rVV10 relaxation of a slab, 5 runs (44 to 140 atoms): 86 to 970 s each on 16 vCPUs (Intel Xeon)."]}